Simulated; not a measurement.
{"title": "Selective deposition: binding and first reactions of Ge₂H₆ [digermane] on bare Si₀.₅Ge₀.₅(100), with buckled dimers (p(2×2))", "notation": "A star marks what is bound to the surface. GeH₃ is germyl.", "series": [{"series": "Selective deposition: Ge₂H₆ [digermane] on each surface", "what_changes": "the surface"}, {"series": "Selective deposition: each precursor on bare Si₀.₅Ge₀.₅(100), with buckled dimers (p(2×2))", "what_changes": "the precursor"}], "method": {"slab": "The slab was cut from the bulk crystal, with 7 atomic layers and an H-capped back. The lowest 2 layers and their H are held. For this record DFT relaxed all but the 32 held atoms of the slab's 72 (Ge₂₈Si₂₈H₁₆), in a periodic cell of 11.07 by 11.07 Å at 90° (1.22 nm²) that is 30 Å high.", "dft": "Plane-wave PAW DFT, with a cutoff of 510 eV (around which the plane waves fade out), a 2×2 mesh of k-points shifted from Γ by 0.5 and 0.5 of a step, Gaussian smearing of 0.01 eV and a dipole correction. Each gas is one molecule in a box, at the same cutoff. Structures were converged on r²SCAN+rVV10's own forces, to 0.03 eV/Å unless a doubt says otherwise, by our optimiser, in which a learned potential only chooses the next point. Each energy is then a single point with a search for lower electronic states, magnetic ones included. The values in HSE06-D3(BJ), optB88-vdW and rev-vdW-DF2 are such single points on r²SCAN+rVV10's structures, and not those methods' own minima or saddles. ωB97M-V was run only where r²SCAN+rVV10 gives the slab a gap of over 1.2 eV in all the states concerned.", "search_for_poses": "Poses of the whole molecule were proposed by the learned potential PET-MAD-S 1.6.0 and another learned potential, from 240 starts and by brief heating. DFT relaxed 6 of the lowest. The bound state is the lowest that stayed whole, of those and of the reactions' own starts, and a lower one may exist.", "search_for_reactions": "The sorts of reaction were chosen by rule, from the molecule's groups and the face's sites. Each was searched with the potential PET-MAD (PET-MAD-S 1.6, learned from r²SCAN without spin), with D3(BJ) added, from many docked starts at a few sites of each kind and from the lowest poses, by climbing from half-made bonds and by driving them. A second search with a learned potential proposed further paths. DFT followed the likeliest paths of the likeliest sorts, going by their tops and by how firmly their products are held. A product is its own path's, where one was joined, and a lower one may lie at another site. A saddle has a negative curvature in DFT, and was followed down on both sides. No barrier was searched for between the gas, the bound state and a path's own start. A lower path, or another reaction altogether, may exist.", "warnings": "The optimiser's points go through the program's interface for dynamics, which can warn of a trajectory's energy whenever the search jumps to an unrelated structure. A real change of electronic state at a given structure shows against its single point, and is then listed as a doubt.", "states": "All of these are r²SCAN+rVV10's, unless a key names another method. An atom's number is its place in the cell, and a bonded neighbour is any atom within about 1.3 times the sum of the covalent radii, which at a saddle can be a mere contact. Energies count from the surface before the step, with any arriving gas far away. An imaginary wavenumber is from DFT's curvature along a direction that the optimiser's model gave, so its size is a lower limit. Bader's charges are left out where their basins were doubtful, and on a slab with covalent bonds between like atoms, where their signs can mislead. Löwdin's are on another scale, and are too positive by the electrons that their orbitals miss, as their mean shows. A slab's gap and edges are those of the whole thin slab at its k-points, surface states and underside included, so they aren't the material's own. Those points omit Γ, so they can overstate even the slab's gap, and serve only to compare states. Where a molecule has no bound empty level, its LUMO is a state of its box. The dipole is the whole cell's, and is positive where its positive end is on top. Lists of vibrations hold the other atoms still, and so can give a smaller imaginary one. Positions are those of the molecule and the atoms that hold it, with the vacuum along +z."}, "known_errors": ["This method's transition states missed our check against measurements: r²SCAN+rVV10 put 18 of 19, mostly of small molecules on silicon and metals, lower against the gas than experiments do, and was off by 0.38 eV on average (76% of their mean size, or 3.7 decades in a rate at 250 °C), and rev-vdW-DF2 by 0.30 eV (59%). A second check judged r²SCAN+rVV10's mean errors by pass marks that we fixed beforehand. Its measurements are mostly of small molecules, and its desorptions mostly of weakly bound ones, near 200 K. The 55 free-energy barriers to desorption from metals were 22% off, mostly too high, which passes, but is no better than guessing one value for all (rev-vdW-DF2 was 30% off, mostly too low, and misses). Without Au and Ag r²SCAN+rVV10's error is 32%, which would miss. The 31 on bare oxides and graphite were 18% off, which passes (rev-vdW-DF2 was 29% off, and misses). The 20 prefactors of desorption were 1.5 decades off, mostly too high, which only just passes, but is no better than guessing one value for all. The 16 free-energy barriers to a first reaction on metals were 26% off, mostly too low, which misses (rev-vdW-DF2 was 26% off, mostly too low, and misses). The 14 free-energy barriers to a layer's decomposition on metals were 51% off, mostly too high, which misses, and is no better than guessing one value for all (rev-vdW-DF2 was 50% off, and misses). The worst was four times too high, in a perfect layer that left its fragments no free site, and 3 more layers gave no value. The 10 chances that a precursor reacts at a collision were 4.2 decades off, too high in 8, which misses, and is no better than guessing one value for all (rev-vdW-DF2 was 4.0 decades off, too high in 8, and misses). About half of those references are our estimates from the dose that saturates a face, whereas the calculation is for its best site. The 12 chances that H₂ or CH₄ reacts at a collision with a metal were 1.6 decades off, too high in 12, which passes (rev-vdW-DF2 was 1.0 decades off, too high in 10, and passes). The 43 full layers' densities were 27% off, which misses. On metals the outcome was right for 42 of 43 molecules that react on heating, and 18 of 27 that leave whole, which misses. Another 5 of its slowest cases hadn't ended. No rate was checked for a precursor of Mo, Ru or Hf, on a native oxide, or for any precursor on a layer.", "In r²SCAN+rVV10, 39 bound states moved by 0.02 eV on average (1% of the binding), and by 0.2 eV at most. The tops of 34 fastest reactions moved by 0.11 eV (11% of the barrier): four were lower by 0.1 to 0.5 eV, and three were higher, the worst by 0.8 and 1.2 eV. Once a slower reaction's top fell by 0.5 eV, which made it the fastest. Both searches share their potentials and their rules for sites, so they can miss the same path.", "Outside the rates, energies are electronic ones, extrapolated to no smearing, with no zero-point, thermal or entropy terms and no spin–orbit coupling. They hold for this slab and coverage, and the slab's size wasn't varied for this case.", "The face is one ideal slab, without steps, defects or impurities other than any that its description names, and it carries one such molecule in each cell.", "These are calculated steps on ideal slabs, and no forecast of whether or where a film grows, even where the methods agree. A rule that we built on such steps called 22 of 50 published cases of selective deposition rightly (44%), where always saying “no selectivity” gets 25."], "doubts": ["The alloy is one random arrangement, with each layer half Ge and every dimer Si–Ge, whereas Ge gathers at a real face.", "Scissions were searched for within a row of dimers. One across the trough between two rows is given only if a pose fell that way, and its top might be lower, as one molecule's was by 0.25 eV."], "binding": {"value": {"quantity": "adsorption energy, which is negative where it binds. With its sign turned it's the barrier to desorption, if none lies in the way of adsorption", "eV": {"r²SCAN+rVV10": -0.71, "HSE06-D3(BJ)": -0.9, "optB88-vdW": -0.69, "rev-vdW-DF2": -0.59}, "agreement": "The slab's 4 methods with dispersion agree on the sign, and span 0.31 eV, or 44% of r²SCAN+rVV10's value."}, "relaxed_poses_above_the_lowest_in_r²SCAN+rVV10_eV": "0.00 (it reacted), 1.48, 1.48, 1.48, 1.48, 1.51. These are the relaxations' own energies, before any search for a lower magnetic state.", "held_by": "1 bond between its H and the face's Si", "shortest_distances_Å": {"its H to the face's Si": 1.75}, "its_most_stretched_bond": "Ge–H, by 7%", "states": {"the surface alone": {"bonded_neighbours_Å": {"Si51": "Si43 2.32, Ge44 2.36, Ge56 2.45"}, "loewdin_charges_e": {"Si51": 0.27, "mean of all atoms": 0.04}, "gap_eV": {"r²SCAN+rVV10": 0.57, "HSE06-D3(BJ)": 0.92}, "band_edges_from_the_vacuum_eV": {"r²SCAN+rVV10": {"highest_filled": -5.3, "lowest_empty": -4.73}, "HSE06-D3(BJ)": {"highest_filled": -5.44, "lowest_empty": -4.52}}, "dipole_e_Å": -0.2}, "the free molecule": {"bonded_neighbours_Å": {"Ge73": "H74 1.52, H75 1.52, H76 1.52, Ge77 2.40", "H75": "Ge73 1.52"}, "loewdin_charges_e": {"Ge73": 0.28, "H75": -0.04, "mean of all atoms": 0.04}, "homo_lumo_gap_eV": {"r²SCAN+rVV10": 6.99, "HSE06-D3(BJ)": 7.17}}, "the bound molecule": {"bonded_neighbours_Å": {"Si51": "H75 1.75, Si43 2.34, Ge44 2.40, Ge56 2.50", "Ge73": "H74 1.52, H76 1.53, H75 1.63, Ge77 2.41", "H75": "Ge73 1.63, Si51 1.75"}, "loewdin_charges_e": {"Si51": 0.25, "Ge73": 0.39, "H75": -0.06, "mean of all atoms": 0.03}, "gap_eV": {"r²SCAN+rVV10": 0.62, "HSE06-D3(BJ)": 0.98}, "dipole_e_Å": 0.18}}, "vibrations": {"method": "r²SCAN+rVV10, harmonic, with imaginary wavenumbers written as negative", "moving_atoms": "H6Ge2Si", "zero_point_energy_less_the_reactants_eV": 0.01, "wavenumbers_per_cm": [2166, 2158, 2157, 2137, 2124, 1669, 975, 870, 862, 847, 778, 683, 576, 524, 450, 384, 347, 327, 294, 262, 214, 173, 80, 48, 44, 34, 26]}, "positions_Å": "Si43 4.03 9.73 13.84; Ge44 6.93 12.58 13.99; Si51 4.88 11.67 14.83; Ge56 3.09 13.27 15.55; Ge73 6.01 10.01 17.23; H74 5.92 8.84 16.26; H75 5.22 11.23 16.48; H76 5.10 9.79 18.43; Ge77 8.19 10.89 17.74; H78 8.95 11.19 16.46; H79 8.93 9.85 18.57; H80 7.99 12.16 18.55"}, "notes_on_the_binding": ["HSE06-D3(BJ)'s values are less sure, since the program warned of the surface alone and the bound molecule (dispersion reference change)."], "reactions": [{"sort": "scission of its Ge–H bond", "equation": "Ge₂H₆ → GeH₂(GeH₃)* + H*", "reacting_bonds": {"where_the_path's_search_began": "with the molecule's Ge brought to a Ge atom bonded to one Ge and two Si, and its H to a Si atom bonded to two Ge and one Si", "bonds_to_form": ["Ge73–Ge54", "H75–Si51"], "bonds_to_break": ["Ge73–H75"]}, "outcome": "One saddle was found on the path.", "values": [{"quantity": "barrier, from the bound molecule to the highest saddle", "eV": {"r²SCAN+rVV10": 0.24, "HSE06-D3(BJ)": 0.36, "optB88-vdW": 0.3, "rev-vdW-DF2": 0.27}, "agreement": "The slab's 4 methods with dispersion span 0.12 eV, or 50% of r²SCAN+rVV10's value."}, {"quantity": "energy of the highest saddle, from the reactants apart", "eV": {"r²SCAN+rVV10": -0.47, "HSE06-D3(BJ)": -0.54, "optB88-vdW": -0.39, "rev-vdW-DF2": -0.32}, "agreement": "The slab's 4 methods with dispersion agree on the sign, and span 0.22 eV, or 47% of r²SCAN+rVV10's value."}, {"quantity": "reaction energy with all the products on the surface, from the reactants apart", "eV": {"r²SCAN+rVV10": -2.15, "HSE06-D3(BJ)": -2.26, "optB88-vdW": -1.91, "rev-vdW-DF2": -1.81}, "agreement": "The slab's 4 methods with dispersion agree on the sign, and span 0.45 eV, or 21% of r²SCAN+rVV10's value."}], "notes": ["HSE06-D3(BJ)'s values are less sure, since the program warned of the surface before the step, the path's start, the saddle and the path's end (dispersion reference change)."], "states": [{"state": "the path's start", "is": "a minimum", "energy_eV": -0.59, "lengths_Å": {"Ge73–Ge54": 4.14, "H75–Si51": 3.77, "Ge73–H75": 1.52}, "bonded_neighbours_Å": {"Si51": "Si43 2.32, Ge44 2.36, Ge56 2.45", "Ge54": "Si43 2.49, Si55 2.50, Ge46 2.51", "Ge73": "H75 1.52, H74 1.52, H76 1.53, Ge77 2.41", "H75": "Ge73 1.52"}, "loewdin_charges_e": {"Si51": 0.26, "Ge54": -0.19, "Ge73": 0.3, "H75": -0.02, "mean of all atoms": 0.03}, "gap_eV": {"r²SCAN+rVV10": 0.65, "HSE06-D3(BJ)": 1.01}, "dipole_e_Å": 0.28, "other_bonds_since_the_reactants": "Si55–H80 formed"}, {"state": "the saddle", "is": "a saddle", "energy_eV": -0.47, "lengths_Å": {"Ge73–Ge54": 3.11, "H75–Si51": 1.81, "Ge73–H75": 1.68}, "angles_deg": {"H75–Ge73–Ge54": 69, "Ge73–H75–Si51": 149}, "imaginary_wavenumber_per_cm": 78, "bonded_neighbours_Å": {"Si51": "H75 1.81, Si43 2.33, Ge44 2.41, Ge56 2.49", "Ge54": "Si43 2.41, Si55 2.47, Ge46 2.49", "Ge73": "H76 1.53, H74 1.54, H75 1.68, Ge77 2.42", "H75": "Ge73 1.68, Si51 1.81"}, "loewdin_charges_e": {"Si51": 0.22, "Ge54": -0.17, "Ge73": 0.31, "H75": -0.06, "mean of all atoms": 0.03}, "gap_eV": {"r²SCAN+rVV10": 0.78, "HSE06-D3(BJ)": 1.14}, "dipole_e_Å": 0.19, "other_bonds_since_the_reactants": "Si55–H80 formed"}, {"state": "the path's end", "is": "a minimum", "energy_eV": -2.15, "lengths_Å": {"Ge73–Ge54": 2.43, "H75–Si51": 1.5, "Ge73–H75": 3.91}, "bonded_neighbours_Å": {"Si51": "H75 1.50, Si43 2.35, Ge44 2.41, Ge56 2.52", "Ge54": "Si43 2.41, Si55 2.45, Ge73 2.43, Ge46 2.44", "Ge73": "H74 1.53, H76 1.53, Ge77 2.41, Ge54 2.43", "H75": "Si51 1.50"}, "loewdin_charges_e": {"Si51": 0.16, "Ge54": -0.03, "Ge73": 0.2, "H75": -0.06, "mean of all atoms": 0.03}, "gap_eV": {"r²SCAN+rVV10": 0.75, "HSE06-D3(BJ)": 1.09}, "dipole_e_Å": 0.24, "other_bonds_since_the_reactants": "Si55–H80 formed"}], "vibrations_at_its_top": {"method": "r²SCAN+rVV10, harmonic, with imaginary wavenumbers written as negative", "moving_atoms": "H6Ge3Si2", "zero_point_energy_less_the_reactants_eV": -0.05, "wavenumbers_per_cm": [2129, 2113, 2083, 2070, 1594, 1253, 1005, 858, 826, 810, 735, 677, 562, 536, 487, 425, 389, 368, 355, 338, 313, 308, 250, 212, 200, 163, 153, 120, 87, 75, 44, 40, -70]}, "positions_Å": {"the saddle": "Si43 4.07 -1.32 13.73; Ge44 6.90 1.48 14.07; Ge46 1.40 -4.05 13.98; Si51 4.81 0.57 14.87; Ge54 2.42 -2.19 15.26; Si55 0.62 -0.57 14.75; Ge56 3.07 2.24 15.49; Ge73 3.52 -0.64 17.73; H74 4.12 0.53 18.52; H75 4.48 -0.37 16.38; H76 3.86 -1.94 18.46; Ge77 1.13 -0.26 17.82; H78 0.57 0.89 18.66; H79 0.38 -1.57 18.09; H80 0.51 0.13 16.36", "the path's end": "Si43 4.14 -1.25 13.82; Ge44 6.85 1.48 14.02; Ge46 1.32 -4.13 13.90; Si51 4.96 0.51 15.14; Ge54 2.28 -2.18 15.02; Si55 0.50 -0.53 14.69; Ge56 3.11 2.18 15.56; Ge73 2.31 -2.23 17.45; H74 3.59 -1.73 18.11; H75 5.39 -0.04 16.47; H76 1.91 -3.56 18.08; Ge77 0.54 -0.65 17.86; H78 0.77 0.65 18.62; H79 -0.84 -1.22 18.16; H80 0.27 -0.05 16.35"}}, {"sort": "a reaction in which its Ge–Ge bond parts", "equation": "Ge₂H₆ → GeH₃* + GeH₃*", "reacting_bonds": {"where_the_product's_search_began": "as in a pose that reacted while it was relaxed", "bonds_to_form": ["Ge77–Si49", "Ge73–Ge52"], "bonds_to_break": ["Ge73–Ge77"]}, "outcome": "No path for this step was found, so the barrier is unknown. The search ended thus: “It reacted in another way first.” The product is the lowest that a separate search with the potential found, relaxed by DFT.", "values": [{"quantity": "reaction energy with all the products on the surface, from the reactants apart", "eV": {"r²SCAN+rVV10": -2.19, "HSE06-D3(BJ)": -2.38, "optB88-vdW": -1.94, "rev-vdW-DF2": -1.85}, "agreement": "The slab's 4 methods with dispersion agree on the sign, and span 0.53 eV, or 24% of r²SCAN+rVV10's value."}], "notes": ["HSE06-D3(BJ)'s values are less sure, since the program warned of the surface before the step and the surface after the step (dispersion reference change)."], "states": [{"state": "the surface after the step", "is": "a minimum", "energy_eV": -2.19, "lengths_Å": {"Ge77–Si49": 2.38, "Ge73–Ge52": 2.42, "Ge73–Ge77": 4.27}, "bonded_neighbours_Å": {"Si49": "Si42 2.37, Ge77 2.38, Ge41 2.42, Ge52 2.45", "Ge52": "Ge73 2.42, Ge44 2.46, Ge45 2.47, Si49 2.45", "Ge73": "H74 1.53, H75 1.53, H76 1.53, Ge52 2.42", "Ge77": "H80 1.53, H79 1.53, H78 1.53, Si49 2.38"}, "loewdin_charges_e": {"Si49": 0.09, "Ge52": 0.02, "Ge73": 0.28, "Ge77": 0.24, "mean of all atoms": 0.03}, "gap_eV": {"r²SCAN+rVV10": 0.67, "HSE06-D3(BJ)": 1.04}, "band_edges_from_the_vacuum_eV": {"r²SCAN+rVV10": {"highest_filled": -5.18, "lowest_empty": -4.51}, "HSE06-D3(BJ)": {"highest_filled": -5.36, "lowest_empty": -4.32}}, "dipole_e_Å": -0.12}]}, {"sort": "scission of its Ge–GeH₃ bond", "equation": "Ge₂H₆ → GeH₂* + H* + GeH₃*, in which further bonds part too", "reacting_bonds": {"where_the_path's_search_began": "with the molecule's Ge brought to a Ge atom bonded to three Si, and its Ge to a Si atom bonded to three Ge, across the bond between those", "bonds_to_form": ["Ge73–Ge50", "Ge77–Si53"], "bonds_to_break": ["Ge73–Ge77"], "bonds_free_to_break_or_stay": ["Ge50–Si53"]}, "outcome": "Two saddles were found on the path.", "doubts": ["Some of these results are doubtful; see the notes after them."], "values": [{"quantity": "barrier, from the bound molecule to the highest saddle", "eV": {"r²SCAN+rVV10": 0.65, "HSE06-D3(BJ)": 0.61, "optB88-vdW": 0.69, "rev-vdW-DF2": 0.65}, "agreement": "The slab's 4 methods with dispersion span 0.08 eV, or 12% of r²SCAN+rVV10's value."}, {"quantity": "energy of the highest saddle, from the reactants apart", "eV": {"r²SCAN+rVV10": -0.06, "HSE06-D3(BJ)": -0.28, "optB88-vdW": 0.0, "rev-vdW-DF2": 0.06}, "agreement": "The slab's 4 methods with dispersion disagree on the sign, and span 0.34 eV, about a value near zero."}, {"quantity": "reaction energy with all the products on the surface, from the reactants apart", "eV": {"r²SCAN+rVV10": -2.17, "HSE06-D3(BJ)": -2.36, "optB88-vdW": -1.89, "rev-vdW-DF2": -1.77}, "agreement": "The slab's 4 methods with dispersion agree on the sign, and span 0.59 eV, or 27% of r²SCAN+rVV10's value."}], "notes": ["Where two minima follow each other on the path, the saddle between them wasn't located. They can differ in conformation or in bonding.", "In the potential, 1 of the 14 paths that were found reached the product with no saddle.", "HSE06-D3(BJ)'s values are less sure, since the program warned of the surface before the step, the path's start, saddle 1, intermediate 2, saddle 2 and the path's end (dispersion reference change)."], "states": [{"state": "saddle 1", "is": "a saddle", "energy_eV": -0.06, "lengths_Å": {"Ge73–Ge50": 3.38, "Ge77–Si53": 2.89, "Ge73–Ge77": 2.64, "Ge50–Si53": 2.55}, "angles_deg": {"Ge77–Ge73–Ge50": 113, "Si53–Ge50–Ge73": 52, "Ge73–Ge77–Si53": 58, "Ge50–Si53–Ge77": 136}, "imaginary_wavenumber_per_cm": 94, "bonded_neighbours_Å": {"Ge50": "Si47 2.46, Si42 2.49, Si53 2.55", "Si53": "Ge46 2.41, Ge45 2.41, Ge50 2.55, Ge73 2.70, Ge77 2.89", "Ge73": "H76 1.52, H74 1.52, H75 1.54, Ge77 2.64, Si53 2.70", "Ge77": "H79 1.51, H78 1.52, H80 1.52, Ge73 2.64, Si53 2.89"}, "loewdin_charges_e": {"Ge50": -0.18, "Si53": 0.19, "Ge73": 0.29, "Ge77": 0.34, "mean of all atoms": 0.03}, "gap_eV": {"r²SCAN+rVV10": 0.62, "HSE06-D3(BJ)": 0.98}, "dipole_e_Å": 0.1}, {"state": "the path's end", "is": "a minimum", "energy_eV": -2.17, "lengths_Å": {"Ge73–Ge50": 2.39, "Ge77–Si53": 2.39, "Ge73–Ge77": 3.54, "Ge50–Si53": 3.85}, "bonded_neighbours_Å": {"Ge50": "H76 1.54, Ge73 2.39, Si47 2.39, Si42 2.40", "Si53": "Ge73 2.38, Ge77 2.39, Ge46 2.40, Ge45 2.41", "Ge73": "H75 1.53, H74 1.53, Si53 2.38, Ge50 2.39", "Ge77": "H79 1.53, H80 1.53, H78 1.53, Si53 2.39"}, "loewdin_charges_e": {"Ge50": 0.06, "Si53": 0.09, "Ge73": 0.16, "Ge77": 0.24, "mean of all atoms": 0.03}, "gap_eV": {"r²SCAN+rVV10": 0.56, "HSE06-D3(BJ)": 0.93}, "dipole_e_Å": -0.13, "other_bonds_since_the_reactants": "Ge50–H76 and Si53–Ge73 formed, and Ge73–H76 parted"}], "notes_on_the_results": {"doubts": ["By the path's end, Ge50–H76 and Si53–Ge73 formed, and Ge73–H76 parted too. The energies include that.", "Another proposed path, which might be lower, came to nothing in DFT. It reacted in another way first."]}}], "rates": {"about": "Rates are by transition-state theory, from each named method's energies on r²SCAN+rVV10's structures, with a value for each temperature. The spread is the range of the methods' logarithms. rev-vdW-DF2 and optB88-vdW are close kin, so their agreement shows little. Gases are ideal, with their translation, rigid rotation, symmetry number and spin. Calculated vibrations are r²SCAN+rVV10's harmonic ones, of the whole molecule and of the surface's light atoms that it engages. A small imaginary one counts as real, and any under 50 cm⁻¹ is raised to that. Estimated vibrations come from a rule of ours, which turns a gas's rigid motions into soft vibrations and is fitted to calculated ones, so their prefactors are only typical ones. On 919 calculated states, most of them outside that fit, it misses the free energy's thermal part by 12% on average (about 13-fold in a rate at 280 °C), and by far more with bulky ligands, so it's shifted to match a like calculated state where there is one. Every site is taken to cover 0.2 nm², to match the calculated one, to ignore its neighbours and to trap each molecule that strikes it while it's empty. Desorption follows from that by detailed balance. “At once” marks a constant over kT/h, about 10¹³ s⁻¹, where this theory fails and no spread is given. A reaction's rate is how fast an unreacted site is converted for good, if that were its only reaction. A product can fall back until its by-product leaves, or until a further step uses it up, which is assumed to take a second. Only the time that a site spends unreacted is counted, so a rate can exceed that step's. The rate includes the wait for a molecule, so it can't exceed the collisions, and methods that all reach that limit may still differ on the barrier. Tunnelling, other conformers and a weakly bound molecule's free gliding are left out, so the spread isn't the whole error. These are single steps on an ideal face, and not rates of growth.", "celsius": [150, 250, 350, 450], "gas_pressure_Pa": 10, "log10_collisions_with_a_site_per_second": [4.3, 4.3, 4.2, 4.2], "the_whole_molecule": {"vibrations": "calculated", "entropy_of_adsorption_J_per_mol_K_at_250_C_and_1_bar": -154, "desorption": {"log10_prefactor_per_second_at_250_C": 16.1, "arrhenius_activation_energy_eV_at_250_C": {"r²SCAN+rVV10": 0.62, "rev-vdW-DF2": 0.5, "optB88-vdW": 0.6, "HSE06-D3(BJ)": 0.81}, "log10_rate_constant_per_second": {"r²SCAN+rVV10": [8.7, 10.1, 11.1, 11.7], "rev-vdW-DF2": [10.1, 11.3, 12.0, 12.5], "optB88-vdW": [8.9, 10.3, 11.2, 11.9], "HSE06-D3(BJ)": [6.4, 8.3, 9.5, 10.4], "spread": [3.7, 3.0, 2.5, 2.1]}}, "log10_share_of_sites_taken_if_it_did_not_react": {"r²SCAN+rVV10": [-4.4, -5.9, -6.8, -7.5], "rev-vdW-DF2": [-5.8, -7.0, -7.8, -8.3], "optB88-vdW": [-4.6, -6.0, -7.0, -7.7], "HSE06-D3(BJ)": [-2.1, -4.0, -5.3, -6.2], "spread": [3.7, 3.0, 2.5, 2.1]}}, "reactions": [{"equation": "Ge₂H₆ → GeH₂(GeH₃)* + H*", "note": "By r²SCAN+rVV10 at 450 °C its product mostly falls back, so its rate rests on the assumed further step, and would be higher if that is quicker.", "vibrations": "calculated", "over_its_transition_state_from_the_bound_molecule": {"log10_prefactor_per_second_at_250_C": 11.6, "arrhenius_activation_energy_eV_at_250_C": {"r²SCAN+rVV10": 0.17, "rev-vdW-DF2": 0.2, "optB88-vdW": 0.24, "HSE06-D3(BJ)": 0.3}, "log10_rate_constant_per_second": {"r²SCAN+rVV10": [9.6, 10.0, 10.2, 10.4], "rev-vdW-DF2": [9.2, 9.7, 10.0, 10.2], "optB88-vdW": [8.8, 9.3, 9.7, 10.0], "HSE06-D3(BJ)": [8.1, 8.8, 9.2, 9.6], "spread": [1.5, 1.2, 1.0, 0.8]}}, "log10_reverse_rate_constant_per_second": {"r²SCAN+rVV10": [-6.9, -3.2, -0.7, 1.1], "rev-vdW-DF2": [-4.6, -1.3, 0.9, 2.5], "optB88-vdW": [-5.0, -1.7, 0.6, 2.2], "HSE06-D3(BJ)": [-7.4, -3.6, -1.0, 0.8], "spread": [2.8, 2.3, 1.9, 1.7]}, "log10_rate_of_first_reaching_its_product_per_site_per_second": {"r²SCAN+rVV10": [4.3, 3.9, 3.3, 2.9], "rev-vdW-DF2": [3.4, 2.7, 2.2, 1.9], "optB88-vdW": [4.0, 3.3, 2.7, 2.3], "HSE06-D3(BJ)": [4.3, 4.2, 3.8, 3.3], "spread": [0.9, 1.5, 1.6, 1.4]}, "log10_rate_per_site_per_second_if_it_were_the_only_reaction": {"r²SCAN+rVV10": [4.3, 3.9, 3.3, 1.7], "rev-vdW-DF2": [3.4, 2.7, 1.2, -0.6], "optB88-vdW": [4.0, 3.3, 2.0, 0.1], "HSE06-D3(BJ)": [4.3, 4.2, 3.7, 2.5], "spread": [0.9, 1.5, 2.5, 3.1]}}, {"equation": "Ge₂H₆ → GeH₃* + GeH₃*", "note": "No path was found, so it has no rate."}, {"equation": "Ge₂H₆ → GeH₂* + H* + GeH₃*, in which further bonds part too", "vibrations": "calculated and estimated", "over_its_transition_state_from_the_bound_molecule": {"log10_prefactor_per_second_at_250_C": 11.6, "log10_rate_constant_per_second": {"r²SCAN+rVV10": [4.0, 5.5, 6.4, 7.2], "rev-vdW-DF2": [4.0, 5.4, 6.4, 7.2], "optB88-vdW": [3.5, 5.1, 6.1, 6.9], "HSE06-D3(BJ)": [4.4, 5.8, 6.7, 7.4], "spread": [0.9, 0.7, 0.6, 0.5]}}, "log10_rate_per_site_per_second_if_it_were_the_only_reaction": {"r²SCAN+rVV10": [-0.4, -0.4, -0.4, -0.4], "rev-vdW-DF2": [-1.8, -1.5, -1.4, -1.2], "optB88-vdW": [-1.1, -1.0, -0.9, -0.8], "HSE06-D3(BJ)": [2.4, 1.8, 1.5, 1.2], "spread": [4.2, 3.3, 2.9, 2.4]}}]}, "run_times": ["placing of the adsorbate's starts, by geometry alone: 3 s on 4 vCPUs (AMD EPYC).", "relaxations with a learned potential, and not DFT, 2 runs (80 atoms): 3 to 32 s each on one shared H100.", "anneals by molecular dynamics, and relaxations with a learned potential, and not DFT, 4 runs (80 atoms): 35 to 72 s each on one shared H100.", "search for poses with the learned potential PET-MAD-S 1.6.0 and D3 (80 atoms): 891 s on 16 vCPUs (AMD EPYC).", "r²SCAN+rVV10 relaxation, with the learned potential PET-MAD choosing the steps, 13 runs (72 to 80 atoms): 52 to 212 s each on 16 vCPUs (AMD EPYC, Intel Xeon).", "r²SCAN+rVV10 single point, with a search for lower electronic states, 18 runs (72 to 80 atoms): 109 to 464 s each on 16 vCPUs (AMD EPYC, Intel Xeon).", "r²SCAN+rVV10 relaxation of a molecule in the DFT code, with the learned potential PET-MAD choosing the steps (8 atoms): 41 s on 8 vCPUs (Intel Xeon).", "r²SCAN+rVV10 single point of a molecule in the DFT code, with a search for lower electronic states (8 atoms): 78 s on 8 vCPUs (Intel Xeon).", "search for the step's paths with the learned potential PET-MAD and D3(BJ), 2 runs (80 atoms): 2,821 to 5,882 s each on 16 vCPUs (AMD EPYC, Intel Xeon).", "first guesses at the step's saddles with the learned potential PET-MAD and D3(BJ), 2 runs (80 atoms): 177 to 300 s each on 16 vCPUs (AMD EPYC, Intel Xeon).", "searches for saddles and their ends with a learned potential, and not DFT, 6 runs (80 atoms): 17 to 406 s each on one shared H100.", "turning groups about their bonds, with no energies, 2 runs: 2 s each on 4 vCPUs (AMD EPYC).", "checks of the proposed structures with the learned potential PET-MAD and D3(BJ), 2 runs (80 atoms): 101 to 102 s each on 8 vCPUs (AMD EPYC).", "r²SCAN+rVV10 search for saddles and their ends in the DFT code, with the learned potential PET-MAD choosing the steps, 3 runs (80 atoms): 572 to 3,607 s each on 32 vCPUs (AMD EPYC, Intel Xeon).", "rev-vdW-DF2 single point of a molecule in the DFT code, with a search for lower electronic states (8 atoms): 30 s on 8 vCPUs (Intel Xeon).", "optB88-vdW single point of a molecule in the DFT code, with a search for lower electronic states (8 atoms): 24 s on 8 vCPUs (Intel Xeon).", "HSE06-D3(BJ) single point of a molecule in the DFT code, with a search for lower electronic states (8 atoms): 41 s on 8 vCPUs (Intel Xeon).", "rev-vdW-DF2 single point, with a search for lower electronic states, 4 runs (72 to 80 atoms): 82 to 157 s each on 16 vCPUs (AMD EPYC, Intel Xeon).", "optB88-vdW single point, with a search for lower electronic states, 4 runs (72 to 80 atoms): 86 to 318 s each on 16 vCPUs (AMD EPYC, Intel Xeon).", "HSE06-D3(BJ) single point, with a search for lower electronic states, 4 runs (72 to 80 atoms): 370 to 880 s each on 16 vCPUs (AMD EPYC, Intel Xeon).", "rev-vdW-DF2 single points on 5 structures in the DFT code, with a search for lower electronic states (80 atoms): 1,492 s on 16 vCPUs (Intel Xeon).", "optB88-vdW single points on 5 structures in the DFT code, with a search for lower electronic states (80 atoms): 540 s on 16 vCPUs (AMD EPYC).", "HSE06-D3(BJ) single points on 5 structures in the DFT code, with a search for lower electronic states (80 atoms): 2,127 s on 16 vCPUs (AMD EPYC).", "rev-vdW-DF2 single points on 3 structures in the DFT code, with a search for lower electronic states (80 atoms): 280 s on 16 vCPUs (AMD EPYC).", "optB88-vdW single points on 3 structures in the DFT code, with a search for lower electronic states (80 atoms): 289 s on 16 vCPUs (AMD EPYC).", "HSE06-D3(BJ) single points on 3 structures in the DFT code, with a search for lower electronic states (80 atoms): 1,196 s on 16 vCPUs (AMD EPYC).", "r²SCAN+rVV10 search near a path's top in the DFT code, with the learned potential PET-MAD choosing the steps (80 atoms): 104 s on 16 vCPUs (AMD EPYC).", "r²SCAN+rVV10 force constants by finite differences in the DFT code, 8 runs (72 to 80 atoms): 99 to 3,633 s each on 16 vCPUs (AMD EPYC, Intel Xeon).", "r²SCAN+rVV10 force constants by finite differences in the DFT code (8 atoms): 173 s on 8 vCPUs (AMD EPYC)."]}